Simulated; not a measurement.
{"film": "amorphous InGaZnO₄ of low density (5.24 g/cm³)", "defect": "one H in an oxygen vacancy", "method": "Plane-wave PAW DFT in VASP 6.6.1, with the potentials In_d, Ga_d_GW, Zn, O and H, at 450 eV, in a periodic amorphous cell of about 72 metal atoms, made self-consistent at the one k-point (¼, ¼, ¼). Each run begins with a rough one in PBEsol, which in a charged cell gives a BRMIX warning, as it starts from neutral atoms. Every run is a single point at a structure that r²SCAN relaxed in our DFT code, in a cell that a learned potential had quenched. A defect's structure is a minimum from a search about one site. It needn't be the lowest there, nor its charge the stable one. The cell has one defect for about 100 O, and a uniform background cancels any charge. Its O are matched to the perfect film's by the least movement, which also names any vacant site, and a distance from the defect is from the nearest of that site and its H. r²SCAN and LAK are meta-GGAs, and HSE06 is a screened hybrid. A quadrupole coupling, as NMR sees it, is C_Q = eQV_zz/h, where V_zz is the largest principal value in size of the electric field gradient at the nucleus, with the atoms at rest and no spin. η is that tensor's asymmetry, from 0 to 1, and near 1 the sign of C_Q means little. Q is 2.85783 for ²H, −25.58 for ¹⁷O, 772 for ¹¹⁵In, 107 for ⁷¹Ga and 122 for ⁶⁷Zn, in mb (Pyykkö, Mol. Phys. 116, 1328, 2018), the last good to 8%. The cores are frozen, so their polarisation is left out. The atoms described are any H, any hydroxyl's O, the nearest metal to any H on metal and, where electrons are trapped, the nearby metal or pair of metals whose spheres gain most s electrons in r²SCAN. Beside an H, those must also match the metals that hold the electrons in our DFT code. If that leaves no O or no metal, the most changed one is added, which is that within 4 Å whose 1s level the defect moves most, up or down. In, Ga and Zn count as bonded to O within 2.65, 2.35 and 2.5 Å, and to H within 2.45, 2.2 and 2.25, and H to O within 1.3.", "film's_making": "The film is modelled by 8 cubic, periodic and stoichiometric cells of 168 atoms, with no surface and no hydrogen of their own. A learned potential cooled each from a melt, at 10 K/ps from 1,900 to 700 K, in a swollen box that it then released, which left it less dense, with wider voids. r²SCAN relaxed the cells to zero pressure, though a cube keeps a shear stress of about 1 GPa, and aged them: it put a vacancy (neutral, and +2) or a proton at each O, or a hydride beside each metal atom, relaxed, undid that and relaxed again, and kept any form that was over 0.04 eV lower with no O–O or metal–metal bond. A wider search can still find lower ones. A sputtered or ALD film isn't made so, and its structure may differ.", "known_errors": "Against PySCF's r²SCAN with all electrons in 11 small molecules, the gradients at In, Ga and Zn were on average 10 to 12% too small with the usual potentials, and 2 to 4% with semicore ones, which free the next s and p shells. With either they were about 4% too small at O, and 3% too large at H. In four cells of amorphous InGaZnO₄, semicore potentials raised In's by 10%, Ga's by 9% and Zn's by 4%. No value here is corrected for that. In five defects' cells with the usual potentials, a cutoff of 600 eV or four k-points moved an element's in r²SCAN by under 1% on average. No larger cell was tried, and no second code has repeated a film.", "lab_check": "Against seven measured couplings of Zn, Ga and O in crystalline oxides and hydroxides, r²SCAN's median miss was 20%, which misses our bar of 15%, LAK's 20% and HSE06's 18%. r²SCAN's were 20 to 26% too small at three Ga, 43% at the one Zn, and up to 17% too large at three O. With semicore potentials, which we tried afterwards, its median miss was 18%. We found none at In or H, or in a film.", "series": "Quadrupole couplings: single H atoms in oxygen vacancies in amorphous InGaZnO₄ of low density (5.24 g/cm³)", "cell": {"name": "cell 7, site 142, from a later search", "atoms_with_no_defect": "In24 Ga24 Zn24 O96", "side_Å": 13.43, "film's_density_g/cm³": 5.24}, "charge": "−1", "hydrogen_is": "H on metal", "metals_about_the_vacant_site_in_the_perfect_film": "Ga2Zn2", "atoms_within_4_Å_of_the_defect_or_described_below,_by_their_numbers_in_this_cell,_xyz_in_Å": "the vacant site: -0.02 2.14 1.78; H 167: 0.00 0.00 0.00; Ga 41: 0.51 1.37 2.93; Zn 58: -1.40 0.75 -0.19; Ga 37: 1.19 2.91 1.01; Zn 59: -0.83 4.43 2.50; O 166: 0.46 4.65 1.19; In 16: 1.95 -1.64 -0.75; O 86: -0.72 -0.03 3.42; Ga 32: 2.13 1.16 -1.50; O 129: 0.39 2.22 4.61; O 144: 1.49 -0.29 -2.46; O 156: 2.89 0.15 -0.19; O 151: -1.95 0.12 -2.17; O 106: -2.51 3.66 2.04; O 138: -2.76 0.19 1.09; O 163: 1.24 2.62 -0.88; O 78: 1.97 0.17 2.94; O 145: 0.21 -2.73 -1.36; In 14: -0.49 -1.23 -2.83; O 91: 3.03 2.66 1.30; O 136: -1.88 2.61 -0.71; O 143: -1.43 -2.87 1.65; In 4: -2.25 -1.20 2.56; Ga 44: -2.81 3.83 0.24; O 110: 2.10 -2.73 1.15; Zn 64: 3.34 0.69 1.67; In 1: 1.53 -1.80 3.01; O 92: -2.39 2.09 4.82; Ga 43: -1.76 0.37 4.90", "about_this_form": ["Its H is bonded as at charge +1, and metals nearby trap the two further electrons. Except in Ga-rich films with no In, such forms nearly always lie over their site's form at +1 in HSE06, even with the Fermi level at the conduction edge."], "nuclei": [{"nucleus": "²H of atom 167", "is": "an H on metal", "neighbours_(and_how_many_O_each_metal_has)": "Zn at 1.60 Å (3 O); nearest O at 2.89 and 2.90 Å", "C_Q_MHz": {"r²SCAN": 0.06, "LAK": 0.062, "HSE06": 0.062}, "η": {"r²SCAN": 0.05, "LAK": 0.06, "HSE06": 0.05}}, {"nucleus": "¹⁷O of atom 151", "is": "the most changed O within 4 Å", "neighbours_(and_how_many_O_each_metal_has)": "Zn at 2.01 Å (4 O), In at 2.09 Å (5 O), In at 2.14 Å (6 O), Zn at 2.16 Å (3 O)", "from_the_defect_Å": 2.92, "in_the_perfect_film": "Zn at 1.94 Å (4 O), In at 2.05 Å (5 O), In at 2.08 Å (6 O)", "moved_from_there_Å": 0.24, "in_the_perfect_film_in_r²SCAN": {"C_Q_MHz": 5.27, "η": 0.45}, "C_Q_MHz": {"r²SCAN": 2.53, "LAK": 2.2, "HSE06": 2.75}, "η": {"r²SCAN": 0.81, "LAK": 0.89, "HSE06": 0.78}}, {"nucleus": "⁶⁷Zn of atom 58", "is": "the nearest metal to an H on metal", "neighbours": "O at 1.94, 1.98 and 2.16 Å; H at 1.60 Å; nearest metal Zn at 2.86 Å", "from_the_defect_Å": 1.6, "in_the_perfect_film": "O at 1.85, 1.94, 2.03 and 2.16 Å; nearest metal Ga at 2.73 Å", "moved_from_there_Å": 1.55, "in_the_perfect_film_in_r²SCAN": {"C_Q_MHz": 27.9, "η": 0.96}, "C_Q_MHz": {"r²SCAN": 27.0, "LAK": 27.4, "HSE06": 27.8}, "η": {"r²SCAN": 0.73, "LAK": 0.72, "HSE06": 0.75}}, {"nucleus": "⁷¹Ga of atom 41", "is": "a metal with a share of the trapped electrons", "neighbours": "O at 1.88, 1.89 and 1.93 Å; nearest metal Ga at 2.56 Å", "from_the_defect_Å": 1.48, "in_the_perfect_film": "O at 1.82, 1.82, 1.85 and 1.86 Å; nearest metal Ga at 3.09 Å", "moved_from_there_Å": 0.41, "s_electrons_gained_in_r²SCAN": 0.09, "in_the_perfect_film_in_r²SCAN": {"C_Q_MHz": -13.8, "η": 0.64}, "C_Q_MHz": {"r²SCAN": 21.5, "LAK": 22.1, "HSE06": 22.2}, "η": {"r²SCAN": 0.78, "LAK": 0.85, "HSE06": 0.81}}, {"nucleus": "⁷¹Ga of atom 37", "is": "a metal with a share of the trapped electrons", "neighbours": "O at 1.88, 1.90 and 1.91 Å; nearest metal Ga at 2.56 Å", "from_the_defect_Å": 1.63, "in_the_perfect_film": "O at 1.83, 1.85, 1.85 and 1.90 Å; nearest metal Zn at 2.85 Å", "moved_from_there_Å": 0.33, "s_electrons_gained_in_r²SCAN": 0.07, "in_the_perfect_film_in_r²SCAN": {"C_Q_MHz": -16.1, "η": 0.86}, "C_Q_MHz": {"r²SCAN": 17.2, "LAK": 17.7, "HSE06": 17.9}, "η": {"r²SCAN": 0.29, "LAK": 0.36, "HSE06": 0.3}}], "other_atoms_within_4_Å": {"columns": "the atom (and its neighbours), its distance from the defect in Å, C_Q in MHz in the perfect film in r²SCAN, the same here in r²SCAN, LAK and HSE06, and η here in r²SCAN", "rows": ["Zn 59 (3 O, was 4 O) 2.53 36.3 53.4 53.8 53.9 0.46", "O 166 (InGaZn) 2.62 5.13 5.28 4.90 5.44 0.47", "In 16 (5 O) 2.65 222 220 216 235 0.59", "O 86 (InGa2) 2.81 4.81 4.41 4.13 4.63 0.49", "Ga 32 (4 O) 2.85 16.2 15.9 15.9 16.6 0.96", "O 129 (In2Ga) 2.86 4.45 4.61 4.22 4.81 0.56", "O 144 (In2GaZn) 2.89 -1.98 -2.04 -1.91 -2.12 0.66", "O 156 (InGaZn) 2.90 4.33 4.00 3.69 4.23 0.26", "O 106 (InGaZn, was InGaZn2) 2.93 2.39 4.37 4.03 4.54 0.49", "O 138 (InGaZn) 2.97 5.17 4.51 4.12 4.73 0.35", "O 163 (Ga2Zn) 2.98 5.19 5.35 5.03 5.54 0.57", "O 78 (InGaZn) 3.02 4.84 -4.22 -3.98 -4.41 0.95", "O 145 (In2Zn2) 3.05 6.05 6.27 5.72 6.58 0.35", "In 14 (5 O) 3.12 -261 -205 -203 -219 0.38", "O 91 (InGaZn) 3.13 -5.37 -5.56 -5.18 -5.82 0.75", "O 136 (GaZn2) 3.15 3.59 -3.90 -3.67 -4.10 0.84", "O 143 (In2Zn) 3.61 2.95 3.18 2.78 3.40 0.61", "In 4 (5 O) 3.61 184 142 141 149 0.98", "Ga 44 (4 O) 3.61 -12.4 -14.3 -14.3 -15.0 0.35", "O 110 (In3Zn) 3.64 3.10 2.42 2.30 2.54 0.96", "Zn 64 (5 O) 3.66 9.4 9.5 9.6 9.4 0.20", "In 1 (4 O) 3.83 -350 -443 -440 -473 0.65", "O 92 (InGa2) 3.86 4.77 4.89 4.55 5.08 0.29", "Ga 43 (4 O) 3.99 20.0 20.3 20.3 20.8 0.75"]}, "run_times": ["r²SCAN ground state, with core levels and field gradients, in VASP, 2 runs (168 atoms): 525 to 616 s each on 16 vCPUs (AMD EPYC, Intel Xeon).", "LAK ground state, with core levels and field gradients, in VASP (168 atoms): 1,117 s on 16 vCPUs (AMD EPYC).", "HSE06 ground state, with core levels and field gradients, in VASP (168 atoms): 3,644 s on 16 vCPUs (AMD EPYC)."]}